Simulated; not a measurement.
{"series": "Capture at the levels of B_i in silicon", "what_changes": "the charge", "about": "These values are gathered from the members' own records, and the series may have further members that aren't given here. A pair of members is compared in the methods that have both. The methods disagree on it if two put it in opposite orders, each by more than any stated margin, and it's otherwise too close to tell if one is within that margin. Signs are counted likewise. A percentage is null where the mean size is within the margin. Agreement between methods doesn't show that they're right.", "quantities": [{"quantity": "the level above the valence band, in eV", "methods_and_checks": ["DFT, in supercells of 120 to 224 sites, with the screened hybrid HSE06, r²SCAN with 1/ε∞ of exact exchange (DD-r²SCAN), the middle-range hybrid HISS and plain r²SCAN. Each has its own band edges and its own curves, along the line between the two charges' minima. A small v is a vacancy. HSE06's levels passed their lab check, missing 55 measured ones, mostly in Si, Ge and GaN, by 0.13 eV on average (10% of the gap), while HISS's and r²SCAN's failed it. HSE06's differences within a host missed by 0.14 eV, nearly their own mean size, its only three in oxides were about 0.4 eV too shallow, and no gate oxide or silicon nitride was checked."], "members": [{"member": "(+1/0)", "note": "0 is never the stable charge. Its own record has further notes. In B_i(+1) the added B has taken a site of Si, and the atom between the sites is the Si that it ousted."}, {"member": "(0/-1)", "note": "0 is never the stable charge.", "DD-r²SCAN": 0.81, "HISS": 1.01}]}, {"quantity": "the mean of the two charges' relaxation energies, in eV", "methods_and_checks": ["DFT, in supercells of 120 to 224 sites, with the screened hybrid HSE06, r²SCAN with 1/ε∞ of exact exchange (DD-r²SCAN), the middle-range hybrid HISS and plain r²SCAN. Each has its own band edges and its own curves, along the line between the two charges' minima. A small v is a vacancy. These missed their lab check: 20 in HSE06, mostly in GaN, were too large by 0.17 eV on average (53% of their mean), as an offset and not a factor, though changes within a host were good to 28%."], "members": [{"member": "(+1/0)", "note": "0 is never the stable charge. Its own record has further notes. In B_i(+1) the added B has taken a site of Si, and the atom between the sites is the Si that it ousted. HSE06's, DD-r²SCAN's, HISS's and r²SCAN's rest on an extended curve."}, {"member": "(0/-1)", "note": "0 is never the stable charge.", "HSE06": 0.25, "DD-r²SCAN": 0.23, "HISS": 0.28, "r²SCAN": 0.2}]}, {"quantity": "the classical barrier to capturing an electron, in eV, where the level is in the gap and the curves give one under 2.5", "methods_and_checks": ["DFT, in supercells of 120 to 224 sites, with the screened hybrid HSE06, r²SCAN with 1/ε∞ of exact exchange (DD-r²SCAN), the middle-range hybrid HISS and plain r²SCAN. Each has its own band edges and its own curves, along the line between the two charges' minima. A small v is a vacancy. These missed their lab check: half of 16 in HSE06 were 0.12 to 2.3 eV where the measured activation energy is under 0.09, so a high one doesn't show that the real capture is slow."], "members": [{"member": "(+1/0)", "note": "0 is never the stable charge. Its own record has further notes. In B_i(+1) the added B has taken a site of Si, and the atom between the sites is the Si that it ousted. HSE06's, DD-r²SCAN's, HISS's and r²SCAN's rest on an extended curve."}, {"member": "(0/-1)", "note": "0 is never the stable charge. HSE06's rests on an extended curve.", "HSE06": 0.01, "DD-r²SCAN": 0.02, "HISS": 0.02, "r²SCAN": 0.0}]}, {"quantity": "the classical barrier to capturing a hole, in eV, where the level is in the gap and the curves give one under 2.5", "methods_and_checks": ["DFT, in supercells of 120 to 224 sites, with the screened hybrid HSE06, r²SCAN with 1/ε∞ of exact exchange (DD-r²SCAN), the middle-range hybrid HISS and plain r²SCAN. Each has its own band edges and its own curves, along the line between the two charges' minima. A small v is a vacancy. These missed their lab check: half of 16 in HSE06 were 0.12 to 2.3 eV where the measured activation energy is under 0.09, so a high one doesn't show that the real capture is slow."], "members": [{"member": "(+1/0)", "note": "0 is never the stable charge. Its own record has further notes. In B_i(+1) the added B has taken a site of Si, and the atom between the sites is the Si that it ousted.", "r²SCAN": 0.0}, {"member": "(0/-1)", "note": "0 is never the stable charge. HSE06's, DD-r²SCAN's, HISS's and r²SCAN's rest on an extended curve."}]}]}